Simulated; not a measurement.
{"formula": "CaV2O4", "space_group": "P2_1/c", "property": "Bader charges", "method": {"name": "r²SCAN+U (U = 1 eV on V), with Bader's analysis of the density", "program": "our DFT code", "known_error": "In our tests on over 100 crystals, our DFT code's and VASP's mean charges of an element differed by 0.01 e in the median, and by about 0.3 e at most, in perchlorates, where our DFT code's match a calculation with all the electrons."}, "notes": ["A Bader charge is not an oxidation state: in a salt it's usually smaller, and in an alloy it also counts how the atoms share the space.", "Our own script averages the atoms' charges, and gives any maximum of the density on a bond between two like atoms of a non-metal or metalloid to those atoms.", "The remaining notes are on the crystal's structure and ground state.", "In our tests on oxides, the gap in r²SCAN with a U missed measured ones by 0.5 eV on average, and was about as often too wide as too narrow.", "r²SCAN+U can choose the wrong magnetic order, or give one to a crystal that really has none.", "With a U, an order of the d orbitals can distort a crystal far more than it really does."], "structure": {"cell": {"a": 3.021, "b": 10.671, "c": 9.198, "beta": 90.84}, "sites": [["Ca", "4e", 0.2404, 0.154, 0.244], ["V", "4e", 0.2499, 0.1118, 0.5664], ["V", "4e", 0.2563, 0.6048, 0.581], ["O", "4e", 0.2225, 0.2188, 0.9782], ["O", "4e", 0.2484, 0.5725, 0.0819], ["O", "4e", 0.2583, 0.5253, 0.3835], ["O", "4e", 0.271, 0.6632, 0.7907]], "relaxed_in": "r²SCAN+U (U = 1 eV on V)", "starting_structure": "a measured one from the Crystallography Open Database"}, "values": {"mean_charges_e": {"Ca": 1.56, "V": 1.92, "O": -1.35}, "mean_basin_volumes_Å3": {"Ca": 10.7, "V": 8.0, "O": 11.9}}, "ground_state": {"method": "r²SCAN+U", "program": "our DFT code", "energy_above_hull_meV_per_atom": 0, "magnetic_order": "antiferromagnetic"}, "notes_on_the_results": {"notes": ["The remaining notes are on the crystal's structure and ground state.", "The crystal's relaxation began in space group Pnma with 28 atoms in the primitive cell, and didn't keep that symmetry.", "Only estimates put some other structures of this formula higher, so one may still be lower. They rest partly on stored DFT results in our DFT code's r²SCAN+U, and partly on structures that a learned potential relaxed, and DFT didn't."]}, "run_times": {"this_property": ["Our DFT code, r²SCAN+U single point with Bader charges (56 atoms, 72 k-points, spin-polarised): 2.4 min on 16 vCPUs (AMD EPYC)."]}}